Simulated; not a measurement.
{"material": "amorphous Al₀.₅Mg₀.₅O₀.₉₁N₀.₂₃ on monolayer WS₂", "family": "amorphous insulators on monolayer channels", "design": {"channel": "WS2", "host": "Mg", "guest": "Al", "share": 0.5, "nitrogen": 0.2}, "what": "one cell of amorphous Al₀.₅Mg₀.₅O₀.₉₁N₀.₂₃", "formula": "Al30Mg30N14O54", "method": "Quenched from the melt with the learned potential PET-MAD, which also gave the vibrations, and relaxed with its cell in r²SCAN (our DFT code). The gap with vibrations is from one snapshot, so its difference from the gap at rest is noisy. A gap is at Γ. It passes over one filled level for every 20 anions, and up to as many empty ones that are spread over fewer than ten atoms. The optical permittivity is from r²SCAN in VASP.", "check_against_measurements": {"summary": "This method failed its check, against 20 barriers for holes by photoemission on MoS₂ and WS₂ of one or more layers. A change of insulator was 1.31 eV off (root mean square), where 0.5 was allowed and predicting no change gives 1.28. The values were 1.0 eV off, and the worst, one each of TiO₂ and ZnO, 2.5 eV. Three changes of channel on silica were 0.95 eV off, against 0.57. Six conduction edges by internal photoemission were from 0.4 eV too low to 1.4 eV too high. These figures are from before hydrogen was tethered to the anions in the melt. The channel's gap, which the barrier for electrons subtracts, is unchecked, as are the density, the permittivity and the bonds.", "properties": {}}, "caveats": ["By our own rule, a cell is partly crystallised if its cations' strongest Bragg peak is over half a perfect crystal's. Glassy ones have 0.15 to 0.4 of it, and some lie between.", "The hybrid's gaps of these glasses can miss those of real films by about 2 eV either way. Silica's is 9.9 eV against a measured 8.9 (Afanas'ev and Stesmans, 2000)."], "quench_ps": 14.1, "partly_crystallised": false, "density_g_cm3": 2.979, "optical_permittivity_zz": 3.152, "gap_ev": {"r2scan": 3.127, "hse06": 3.935, "dielectric_dependent_pbe0": 5.232, "dielectric_dependent_pbe0_with_vibrations": 4.923}, "cations": {"Al": {"anions_around": 4.167, "median_bond_angstrom": 1.817}, "Mg": {"anions_around": 4.667, "median_bond_angstrom": 2.064}}, "largest_force_left_ev_angstrom": 0.025, "structure_from_learned_potential": {"lattice_angstrom": [[11.344, 0.0, 0.0], [0.0, 11.344, 0.0], [0.0, 0.0, 11.344]], "sites_fractional": [["Al", 0.6504, 0.1679, 0.2356], ["Mg", 0.3048, 0.477, 0.6912], ["Mg", 0.3337, 0.2386, 0.7874], ["O", 0.4198, 0.4441, 0.1636], ["O", 0.8208, 0.356, 0.0332], ["O", 0.7111, 0.413, 0.8008], ["Al", 0.8245, 0.4419, 0.9082], ["O", 0.8268, 0.5208, 0.6181], ["N", 0.364, 0.9204, 0.2623], ["O", 0.0992, 0.0474, 0.5922], ["Mg", 0.9232, 0.2788, 0.1428], ["Mg", 0.5763, 0.9704, 0.0378], ["O", 0.5062, 0.2863, 0.741], ["N", 0.4013, 0.9185, 0.9934], ["Al", 0.7346, 0.8279, 0.1912], ["Mg", 0.7547, 0.7136, 0.4425], ["Al", 0.0592, 0.7431, 0.514], ["O", 0.578, 0.3032, 0.2415], ["Mg", 0.726, 0.2149, 0.9831], ["O", 0.4435, 0.8136, 0.5355], ["Mg", 0.0723, 0.2646, 0.3999], ["Mg", 0.6936, 0.9821, 0.4429], ["O", 0.6861, 0.8321, 0.3342], ["Al", 0.1848, 0.3107, 0.9811], ["O", 0.0583, 0.5784, 0.4892], ["O", 0.5731, 0.3393, 0.9901], ["O", 0.1576, 0.549, 0.7693], ["O", 0.5431, 0.8953, 0.7614], ["Mg", 0.6967, 0.4825, 0.481], ["O", 0.7852, 0.7745, 0.7706], ["O", 0.9754, 0.4158, 0.2642], ["Al", 0.5666, 0.1461, 0.7494], ["O", 0.5799, 0.8142, 0.1333], ["Mg", 0.1415, 0.4146, 0.2033], ["O", 0.9566, 0.8442, 0.9935], ["Al", 0.8552, 0.1053, 0.8086], ["O", 0.7156, 0.9108, 0.9592], ["N", 0.5737, 0.0934, 0.3591], ["O", 0.3055, 0.9583, 0.7051], ["O", 0.3285, 0.5931, 0.5504], ["O", 0.5548, 0.7236, 0.9267], ["Al", 0.1855, 0.7014, 0.7997], ["Mg", 0.5126, 0.8228, 0.3002], ["O", 0.9619, 0.4298, 0.8281], ["Mg", 0.9078, 0.0457, 0.2981], ["Mg", 0.4554, 0.2026, 0.0318], ["Al", 0.1436, 0.9495, 0.7098], ["Al", 0.5563, 0.3924, 0.838], ["N", 0.8934, 0.1093, 0.9692], ["Al", 0.1257, 0.8628, 0.0178], ["Al", 0.3246, 0.9876, 0.1204], ["Mg", 0.1526, 0.6349, 0.0991], ["O", 0.1696, 0.7284, 0.9503], ["O", 0.1411, 0.2203, 0.8638], ["Mg", 0.2174, 0.5163, 0.4276], ["Mg", 0.9655, 0.8314, 0.8109], ["O", 0.4501, 0.0973, 0.8458], ["O", 0.778, 0.5919, 0.9256], ["Al", 0.3013, 0.2621, 0.498], ["O", 0.8177, 0.556, 0.3706], ["O", 0.9112, 0.7742, 0.5035], ["Al", 0.9445, 0.0758, 0.6019], ["Al", 0.8976, 0.6866, 0.9877], ["O", 0.803, 0.7114, 0.1196], ["O", 0.3417, 0.7324, 0.776], ["O", 0.9178, 0.2105, 0.6958], ["Al", 0.4494, 0.6518, 0.4686], ["Al", 0.9481, 0.4831, 0.4131], ["O", 0.6915, 0.3072, 0.5158], ["Al", 0.2621, 0.7956, 0.2931], ["Al", 0.4519, 0.7743, 0.0405], ["N", 0.914, 0.9798, 0.7279], ["O", 0.336, 0.2951, 0.9572], ["O", 0.1677, 0.7985, 0.1641], ["Mg", 0.0801, 0.2877, 0.7204], ["Mg", 0.0714, 0.0925, 0.9471], ["O", 0.6146, 0.1233, 0.0883], ["Mg", 0.84, 0.5345, 0.19], ["O", 0.825, 0.9524, 0.1739], ["Al", 0.4684, 0.6483, 0.8095], ["Al", 0.4026, 0.9479, 0.8306], ["N", 0.3954, 0.6883, 0.3237], ["Mg", 0.4082, 0.0073, 0.5723], ["Mg", 0.3979, 0.3148, 0.2868], ["Mg", 0.7406, 0.6033, 0.7448], ["O", 0.1042, 0.2508, 0.1097], ["Al", 0.5743, 0.4089, 0.1332], ["O", 0.9797, 0.6596, 0.8438], ["Al", 0.0632, 0.5276, 0.9105], ["Al", 0.852, 0.9645, 0.0206], ["O", 0.5979, 0.6194, 0.475], ["Al", 0.3633, 0.5813, 0.2127], ["N", 0.2251, 0.341, 0.3633], ["Al", 0.5662, 0.8035, 0.629], ["O", 0.1741, 0.8182, 0.4273], ["O", 0.6843, 0.854, 0.5551], ["O", 0.5546, 0.0992, 0.6016], ["O", 0.6647, 0.5247, 0.1551], ["Al", 0.4078, 0.0669, 0.3237], ["Mg", 0.3535, 0.4738, 0.9863], ["O", 0.5834, 0.673, 0.7088], ["Al", 0.5641, 0.2114, 0.4871], ["O", 0.9434, 0.3425, 0.4855], ["O", 0.1681, 0.0156, 0.0835], ["O", 0.376, 0.647, 0.0716], ["O", 0.8085, 0.1936, 0.2524], ["N", 0.319, 0.0996, 0.4549], ["Mg", 0.1686, 0.0074, 0.4377], ["O", 0.1231, 0.9439, 0.8677], ["O", 0.7044, 0.149, 0.8172], ["N", 0.3469, 0.1458, 0.1825], ["Al", 0.6604, 0.8241, 0.844], ["O", 0.9821, 0.5789, 0.0574], ["O", 0.4485, 0.3088, 0.4586], ["Al", 0.1799, 0.1429, 0.1935], ["Mg", 0.6611, 0.644, 0.0426], ["Mg", 0.8074, 0.3474, 0.6576], ["O", 0.0795, 0.1055, 0.3101], ["N", 0.1191, 0.7858, 0.6693], ["Mg", 0.9905, 0.5593, 0.6845], ["Mg", 0.2921, 0.7694, 0.6064], ["N", 0.2431, 0.3132, 0.6417], ["Mg", 0.8188, 0.233, 0.4266], ["Mg", 0.8329, 0.8654, 0.6245], ["N", 0.437, 0.4992, 0.8309], ["O", 0.211, 0.5664, 0.2506], ["N", 0.1743, 0.4656, 0.0134], ["N", 0.8568, 0.0628, 0.4689]]}, "structure_after_r2scan": {"lattice_angstrom": [[11.15, -0.0, -0.081], [-0.0, 11.562, -0.329], [-0.081, -0.329, 11.246]], "sites_fractional": [["Al", 0.6546, 0.1786, 0.2413], ["Mg", 0.3092, 0.4766, 0.6756], ["Mg", 0.3325, 0.2409, 0.7831], ["O", 0.4279, 0.4465, 0.1655], ["O", 0.8323, 0.3457, 0.025], ["O", 0.7172, 0.413, 0.7905], ["Al", 0.8317, 0.4337, 0.9052], ["O", 0.8579, 0.5316, 0.6153], ["N", 0.3615, 0.9298, 0.2647], ["O", 0.1004, 0.0401, 0.5937], ["Mg", 0.9254, 0.2382, 0.1171], ["Mg", 0.5786, 0.9733, 0.0498], ["O", 0.5101, 0.2745, 0.7392], ["N", 0.4018, 0.9229, 0.9967], ["Al", 0.7314, 0.8304, 0.1984], ["Mg", 0.7361, 0.7005, 0.443], ["Al", 0.0552, 0.7455, 0.5027], ["O", 0.5983, 0.3248, 0.2568], ["Mg", 0.7197, 0.2143, 0.9824], ["O", 0.4392, 0.8086, 0.5354], ["Mg", 0.0524, 0.3002, 0.3854], ["Mg", 0.6927, 0.9794, 0.4504], ["O", 0.6799, 0.8281, 0.3408], ["Al", 0.1845, 0.3111, 0.9806], ["O", 0.0567, 0.5845, 0.4868], ["O", 0.5789, 0.338, 0.9856], ["O", 0.1666, 0.5557, 0.7545], ["O", 0.5425, 0.8942, 0.7686], ["Mg", 0.6449, 0.4477, 0.4189], ["O", 0.7949, 0.7691, 0.7766], ["O", 0.9773, 0.4272, 0.2952], ["Al", 0.567, 0.1358, 0.7517], ["O", 0.5766, 0.821, 0.1356], ["Mg", 0.0868, 0.4507, 0.1643], ["O", 0.9582, 0.8382, 0.004], ["Al", 0.8611, 0.0989, 0.8143], ["O", 0.7153, 0.9136, 0.9607], ["N", 0.5799, 0.102, 0.3591], ["O", 0.2975, 0.9461, 0.7047], ["O", 0.3181, 0.5903, 0.535], ["O", 0.5577, 0.7223, 0.9261], ["Al", 0.1945, 0.7059, 0.7999], ["Mg", 0.5067, 0.827, 0.3002], ["O", 0.9665, 0.4157, 0.8185], ["Mg", 0.9121, 0.0507, 0.2985], ["Mg", 0.4515, 0.1978, 0.023], ["Al", 0.1242, 0.9429, 0.7109], ["Al", 0.5626, 0.389, 0.8301], ["N", 0.8998, 0.102, 0.9799], ["Al", 0.127, 0.8624, 0.0249], ["Al", 0.3165, 0.9984, 0.1255], ["Mg", 0.1614, 0.6404, 0.0893], ["O", 0.1873, 0.736, 0.9515], ["O", 0.1406, 0.2111, 0.8644], ["Mg", 0.2036, 0.5123, 0.4051], ["Mg", 0.9648, 0.8237, 0.8234], ["O", 0.4439, 0.0976, 0.8452], ["O", 0.7889, 0.5827, 0.9298], ["Al", 0.2999, 0.2636, 0.498], ["O", 0.7933, 0.5429, 0.3787], ["O", 0.9033, 0.767, 0.4932], ["Al", 0.9437, 0.0691, 0.6031], ["Al", 0.9073, 0.6767, 0.0071], ["O", 0.7997, 0.7167, 0.1231], ["O", 0.3486, 0.727, 0.7667], ["O", 0.9133, 0.2003, 0.7008], ["Al", 0.4371, 0.6542, 0.46], ["Al", 0.9208, 0.4927, 0.4539], ["O", 0.6894, 0.305, 0.5169], ["Al", 0.2605, 0.8062, 0.2944], ["Al", 0.4487, 0.7778, 0.0379], ["N", 0.9255, 0.973, 0.7295], ["O", 0.3383, 0.2998, 0.9564], ["O", 0.1627, 0.7969, 0.1693], ["Mg", 0.076, 0.2807, 0.7206], ["Mg", 0.0835, 0.0835, 0.9522], ["O", 0.6116, 0.1335, 0.0917], ["Mg", 0.8436, 0.5334, 0.209], ["O", 0.8171, 0.9552, 0.1803], ["Al", 0.4753, 0.6438, 0.8027], ["Al", 0.3986, 0.9481, 0.8339], ["N", 0.3876, 0.6978, 0.3167], ["Mg", 0.3977, 0.0041, 0.5744], ["Mg", 0.4081, 0.3234, 0.2893], ["Mg", 0.7535, 0.5989, 0.7428], ["O", 0.1105, 0.2664, 0.115], ["Al", 0.5811, 0.4102, 0.1321], ["O", 0.9913, 0.6494, 0.8618], ["Al", 0.076, 0.5159, 0.8771], ["Al", 0.8536, 0.96, 0.028], ["O", 0.5804, 0.6017, 0.4633], ["Al", 0.3639, 0.5831, 0.2063], ["N", 0.2285, 0.3273, 0.3565], ["Al", 0.5616, 0.8041, 0.6333], ["O", 0.1727, 0.8245, 0.4314], ["O", 0.6814, 0.8523, 0.562], ["O", 0.5547, 0.0885, 0.6001], ["O", 0.6711, 0.5262, 0.1523], ["Al", 0.4133, 0.0742, 0.3261], ["Mg", 0.3559, 0.4747, 0.9758], ["O", 0.5925, 0.6767, 0.7068], ["Al", 0.5623, 0.2078, 0.4978], ["O", 0.9357, 0.3434, 0.5034], ["O", 0.1645, 0.0067, 0.083], ["O", 0.3819, 0.6447, 0.0663], ["O", 0.8158, 0.1958, 0.2545], ["N", 0.3233, 0.1054, 0.4588], ["Mg", 0.164, 0.0259, 0.4341], ["O", 0.1197, 0.9321, 0.8688], ["O", 0.706, 0.1363, 0.8225], ["N", 0.3536, 0.1552, 0.1872], ["Al", 0.6623, 0.8186, 0.846], ["O", 0.9839, 0.5823, 0.1001], ["O", 0.4525, 0.3128, 0.4637], ["Al", 0.1991, 0.2048, 0.2363], ["Mg", 0.6636, 0.6397, 0.041], ["Mg", 0.823, 0.3576, 0.6491], ["O", 0.078, 0.1299, 0.3121], ["N", 0.107, 0.7745, 0.6697], ["Mg", 0.0135, 0.5968, 0.6684], ["Mg", 0.2838, 0.773, 0.6029], ["N", 0.2398, 0.3133, 0.6433], ["Mg", 0.8194, 0.2242, 0.4364], ["Mg", 0.8362, 0.8541, 0.6278], ["N", 0.4448, 0.4968, 0.8213], ["O", 0.2117, 0.555, 0.2351], ["N", 0.1707, 0.468, 0.9938], ["N", 0.8569, 0.0581, 0.4677]]}, "run_times": ["r²SCAN and HSE06 on the channel in our DFT code, 2 runs (3 to 12 atoms): 22 to 28 s each on 16 vCPUs (AMD EPYC, Intel Xeon).", "melt, quench and vibrations of the glass with PET-MAD, 6 runs (128 atoms): 2,380 to 2,779 s each on 4 vCPUs (AMD EPYC).", "r²SCAN relaxation of the glass in our DFT code, 6 runs (128 atoms): 133 to 356 s each on 16 vCPUs (AMD EPYC).", "levels of the glass in our DFT code, once with HSE06 and twice with dielectric-dependent PBE0, 6 runs (128 atoms): 205 to 365 s each on 16 vCPUs (AMD EPYC, Intel Xeon).", "melt and quench of the film with PET-MAD, 16 runs (157 atoms): 1,321 to 4,149 s each on 4 vCPUs (AMD EPYC, Intel Xeon).", "relaxation of the sheet on the film with PET-MAD and D3, 16 runs (193 atoms): 454 to 934 s each on 4 vCPUs (AMD EPYC, Intel Xeon).", "r²SCAN+rVV10 relaxation of the stack in our DFT code, 16 runs (193 atoms): 60 to 250 s each on 16 vCPUs (AMD EPYC, Intel Xeon)."]}